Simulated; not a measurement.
{"material": "A free film of hexagonal (P-3m1) La2O3 with (01-11) faces, 4 layers of cations thick, at its crystal's own lattice, bare", "series": ["A free film of hexagonal (P-3m1) La2O3 with (01-11) faces, at its crystal's own lattice, bare. What changes is the thickness."], "method": "Plane-wave PAW DFT in VASP 6.6.1, with static nuclei and a 600 eV cutoff, on a neutral periodic film of La8O12 with 14 Å of vacuum and a dipole correction. It was cut from the crystal's r²SCAN+rVV10 structure (indexed on a cell of 3.927, 3.927 and 6.079 Å at 90.0°, 90.0° and 120.0°), with a face of 3.927 × 7.237 Å at 74.3°. Energies are on a 3×1 k-mesh that is shifted off Γ. Levels are on a 4×2 one with Γ, which can miss a band's edge, and so are HSE06's energies, as differences from r²SCAN+rVV10's. One-shot HSE06 is HSE06's energy and levels on r²SCAN+rVV10's orbitals, without self-consistency. There is no vibrational energy, substrate or electrode. The learned potential PET-MAD, with an electrostatic term of ours, relaxed 181 arrangements of a face on 1 cut between the layers of cations, with the inside held, and then 10 whole films. With its steps, r²SCAN+rVV10 relaxed 1 structure. No larger cell was searched, and no other phase unless the film fell into it. Every atom was free, with no symmetry. The other functionals' values are single points on that structure and on its crystal's. By our own marks, a film keeps its phase if at most a twentieth of its middle layers' bonds break, as few are new, and as vectors they lie within 0.35 Å of the crystal's on average. A bond that moves by over 1.2 Å counts as broken.", "known_errors": ["r²SCAN+rVV10's bare surface energies, as means over Wulff shapes, against 17 measured on oxides, nearly all by calorimetry on powders: 28% off on average (our mark is 25%), and 7 are too large in size; the changes between them are 79% off (mark 50%), and 37 of 49 go the right way. This missed our marks. The measurements disagree too: monoclinic ZrO2 has 3.45 J/m² by its heat of solution (Radha et al., 2009), and 1.93 by that of adsorbing water (Drazin and Castro, 2015).", "r²SCAN+rVV10's shifts of the outer atoms, against 18 from diffraction on TiO2, Al2O3, MgO and ZnO: 64% off on average (our mark is 40%), and 12 are too large in size; 16 of 18 have the right sign. This missed our marks.", "The crystals' ionisation energies in HSE06, one-shot or self-consistent, against 9 from photoemission on oxides and GaN: 7% off on average (our mark is 10%), and 3 are too large in size; the changes between them are 71% off (mark 50%), and 24 of 27 go the right way. This missed our marks.", "A search with twice the effort, from another seed, found a lower form, by over 0.02 J/m², in 0 of 40 bare films that keep their phase. The largest gain was 0.00 J/m², or 0% of their mean surface energy.", "The records give the forms so found, but a film with no such start may have missed as much.", "In PBEsol, Quantum ESPRESSO's energies for each area differ from VASP's by 1.1% on average, in 82 of our bare films.", "On average over the 28 of our bare La2O3 films that had both, one-shot HSE06 differs from self-consistent HSE06 by 0.1% in the energy for each area, +0.13 eV (+2.4%) in the ionisation energy and +0.15 eV (+3.5%) in the gap."], "thickness_at_the_crystal's_density_nm": 1.19, "r²SCAN+rVV10_phase": "Of the 36 bonds that its middle has as cut, it has broken 0, and it has made 0 new. As vectors they lie 0.10 Å from the crystal's. The coordination there is 5.9. So it keeps its phase.", "energies": {"about": "The film's energy over that of its crystal, for the area of its two faces, so it's their mean.", "surface_energy_J_per_m2": {"r²SCAN+rVV10": 0.927, "r²SCAN": 0.747, "PBEsol": 0.718, "LDA": 0.855, "one-shot HSE06": 0.67, "HSE06": 0.671, "spread_as_percent_of_the_main_value": 28}, "the_compound's_usual_phase": "hexagonal (P-3m1)", "the_film's_energy_over_that_phase's_crystal_meV_per_cation": {"r²SCAN+rVV10": 395.6, "r²SCAN": 318.8, "PBEsol": 306.4, "LDA": 364.8, "one-shot HSE06": 285.9, "HSE06": 286.6}}, "r²SCAN+rVV10_stress": {"about": "The film's stress beyond its crystal's, as the mean of its two faces. It's positive where a face would shrink, and x is along the cell's first axis.", "surface_stress_N_per_m": {"xx": 2.09, "yy": 1.22, "xy": 0.0}}, "levels_eV": {"the_top's_vacuum_over_the_bottom's": {"r²SCAN+rVV10": 0.0, "r²SCAN": 0.0, "PBEsol": 0.0, "LDA": 0.0, "HSE06": 0.0}, "about_the_edges": "Against the vacuum beside each face. The film's own edges are its last filled and first empty levels, wherever in the film they lie. The crystal's edges are those of the bulk, placed by the mean potential at the middle layers' cations, so they leave out surface states and confinement.", "the_film's_own_edges": {"r²SCAN+rVV10": {"top": {"ionisation_energy": 5.05, "electron_affinity": 1.21}, "bottom": {"ionisation_energy": 5.05, "electron_affinity": 1.21}, "gap": 3.84}, "one-shot HSE06": {"top": {"ionisation_energy": 5.76, "electron_affinity": 1.03}, "bottom": {"ionisation_energy": 5.76, "electron_affinity": 1.03}, "gap": 4.72}, "HSE06": {"top": {"ionisation_energy": 5.64, "electron_affinity": 1.06}, "bottom": {"ionisation_energy": 5.64, "electron_affinity": 1.06}, "gap": 4.58}}, "the_crystal's_edges": {"r²SCAN+rVV10": {"top": {"ionisation_energy": 5.17, "electron_affinity": 0.92}, "bottom": {"ionisation_energy": 5.17, "electron_affinity": 0.92}, "gap": 4.25}, "one-shot HSE06": {"top": {"ionisation_energy": 5.88, "electron_affinity": 0.39}, "bottom": {"ionisation_energy": 5.88, "electron_affinity": 0.39}, "gap": 5.5}, "HSE06": {"top": {"ionisation_energy": 5.77, "electron_affinity": 0.39}, "bottom": {"ionisation_energy": 5.77, "electron_affinity": 0.39}, "gap": 5.38}}}, "r²SCAN+rVV10_structure": {"about": "Coordinations are Hoppe's effective ones, with their weighted bond lengths. An anion's charge is Bader's, with its hydrogens'. A face's anions are those down to 1.2 Å under its outer layer of cations.", "space_group_within_0.05_A": "C2/m", "its_cut_leaves_two_like_faces": true, "the_crystal": {"coordination": 6.0, "bond_A": 2.45, "bader_charge_e": 2.08, "anions": ["2 O on 4 cations at 2.38 Å, -1.36 e", "1 O on 6 cations at 2.71 Å, -1.43 e"]}, "layers_of_cations_from_the_top": {"coordination": [5.0, 5.9, 5.9, 5.0], "bond_A": [2.409, 2.443, 2.443, 2.409], "bader_charge_e": [2.07, 2.08, 2.08, 2.07]}, "spacings_between_them_A": [2.92, 3.014, 2.92], "their_changes_from_the_crystal's_percent": [-1.6, 1.6, -1.6], "each_face's_anions_and_any_foreign_ones_inside": {"top": ["1 O on 3 cations at 2.35 Å, -1.37 e", "1 O on 4 cations at 2.35 Å, -1.34 e", "1 O on 5 cations at 2.70 Å, -1.44 e"], "bottom": ["1 O on 3 cations at 2.35 Å, -1.37 e", "1 O on 4 cations at 2.35 Å, -1.34 e", "1 O on 5 cations at 2.70 Å, -1.44 e"]}, "cell_A": [[3.927, 0.0, 0.0], [1.964, 6.965, 0.0], [0.0, 0.0, 24.6]], "fractional_positions": {"O": "0.2105 0.5778 0.7159; 0.4348 0.1287 0.6735; 0.6426 0.7135 0.6426; 0.8263 0.3463 0.5979; 0.0461 0.9063 0.5674; 0.2547 0.4894 0.5204; 0.4580 0.0823 0.4796; 0.6669 0.6653 0.4326; 0.8863 0.2253 0.4021; 0.0703 0.8582 0.3574; 0.2774 0.4428 0.3265; 0.5025 0.9938 0.2841", "La": "0.7897 0.4198 0.6910; 0.0617 0.8755 0.6689; 0.4101 0.1789 0.5725; 0.6762 0.6461 0.5501; 0.0365 0.9255 0.4499; 0.3026 0.3928 0.4275; 0.6512 0.6962 0.3311; 0.9234 0.1519 0.3090"}}, "run_times": ["a crystal's r²SCAN+rVV10 relaxation in VASP, with steps from PET-MAD (5 atoms): 461 s on 8 vCPUs (AMD EPYC).", "a search of the faces with the learned potential PET-MAD, 2 runs (20 atoms): 85 to 117 s each on 16 vCPUs (AMD EPYC).", "a film's r²SCAN+rVV10 relaxation in VASP, with steps from PET-MAD (20 atoms): 446 s on 8 vCPUs (Intel Xeon).", "a film's single points in VASP, in r²SCAN+rVV10, r²SCAN, PBEsol and the LDA, with Bader's charges by critic2 (20 atoms): 575 s on 8 vCPUs (Intel Xeon).", "a film's one-shot HSE06 single point in VASP, after one in r²SCAN+rVV10 (20 atoms): 386 s on 16 vCPUs (AMD EPYC).", "a film's HSE06 single point in VASP, after one in r²SCAN+rVV10 (20 atoms): 6,235 s on 16 vCPUs (AMD EPYC).", "a crystal's single points in VASP, in r²SCAN+rVV10, r²SCAN, PBEsol and the LDA, with Bader's charges by critic2, 2 runs (5 atoms): 144 to 186 s each on 8 vCPUs (AMD EPYC).", "a crystal's one-shot HSE06 single point in VASP, after one in r²SCAN+rVV10, 2 runs (5 atoms): 117 to 155 s each on 8 vCPUs (AMD EPYC).", "a crystal's HSE06 single point in VASP, after one in r²SCAN+rVV10, 2 runs (5 atoms): 1,237 to 1,448 s each on 16 vCPUs (AMD EPYC)."]}